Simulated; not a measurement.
{"formula": "Ni2ZrSn", "space_group": "Fm-3m", "property": "relaxed structure and ground state", "method": {"name": "RPBE", "program": "dft", "in_general": "The crystal is relaxed with density functional theory in a plane-wave PAW code, using RPBE, a GGA functional, with spin. DFT starts from a learned potential's guess (PET-MAD or PET-OMat) where that lies near the starting structure, and from the starting structure too where the guess goes far. A few collinear magnetic orders are tried wherever a moment survives, and the relaxation keeps the starting symmetry unless such an order lowers it. All this is at 0 K, for perfectly ordered crystals, without zero-point energy, spin–orbit coupling, a Hubbard U or long-range dispersion forces."}, "values": {"volume_Å3_per_atom": 16.12, "density_g_per_cm3": 8.43, "formation_energy_eV_per_atom": -0.474, "band_gap_eV": 0.0, "magnetic_order": "none"}, "structure": {"cell": {"a": 6.365}, "sites": [["Ni", "8c", 0.25, 0.25, 0.25], ["Zr", "4a", 0, 0, 0], ["Sn", "4b", 0.5, 0.5, 0.5]], "relaxed_in": "RPBE", "starting_structure": "a measured one from the Crystallography Open Database", "before_relaxation": {"space_group": "Fm-3m", "cell": {"a": 6.276}, "sites": [["Ni", "8c", 0.25, 0.25, 0.25], ["Zr", "4a", 0, 0, 0], ["Sn", "4b", 0.5, 0.5, 0.5]]}}, "measured": ["Measured at an unlisted temperature: a = 6.276 Å (Journal of Magnetism and Magnetic Materials 30, 374, 1983; COD 1539558). The relaxed volume is 4.3% larger."], "notes_on_the_results": {"notes": ["Relaxed Ni₂ZrSn: space group Fm-3m, 4 atoms in the primitive cell, 16.12 Å³ per atom, 8.43 g/cm³", "Neighbours: Ni has 4 Zr at 2.76 Å, 4 Sn at 2.76 Å and 6 Ni at 3.18 Å. Zr has 8 Ni at 2.76 Å and 6 Sn at 3.18 Å. Sn has 8 Ni at 2.76 Å and 6 Zr at 3.18 Å.", "Formation energy: −0.474 eV per atom, from ferromagnetic fcc Ni (space group Fm-3m), hcp Zr (space group P6_3/mmc) and grey Sn (space group Fd-3m).", "Magnetism: no moments. No lower state came from starting with parallel spins.", "Band gap (RPBE): none, so it is a metal. The density of states at the Fermi level, averaged over about 0.1 eV, is 0.57 per eV per atom."]}, "run_times": {"this_calculation": ["RPBE single point, 4 runs (4 atoms): from 2 s to 3 s (both of those: 8×8×8 k-mesh, spin-polarised, light settings) on 4 vCPUs (AMD EPYC), summing to 10 s.", "RPBE relaxation, 2 runs (4 atoms): 4 s (9×9×9 k-mesh, 5 steps) and 5 s (15×15×15 k-mesh, 4 steps) on 4 vCPUs (AMD EPYC).", "RPBE single point with band energies (4 atoms, 9×9×9 k-mesh, bands at 132 k-points): 3 s on 4 vCPUs (AMD EPYC).", "Together these used 88 vCPU-seconds."]}}